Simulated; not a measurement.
{"formula": "BiPdIrO6", "space_group": "P4_2nm", "property": "electric field gradients and quadrupole couplings", "method": {"name": "r²SCAN", "program": "dft", "known_error": "These runs use the DFT code's usual PAW data, as the ground state did."}, "notes": ["Spin–orbit coupling is left out, which can move the gradients at and beside Bi and Ir. In our tests it moved some heavy elements' by next to nothing, and Bi's in Bi₂Se₃ by over half.", "The gradients are those of the magnetic state, whose order, uneven filling of the orbitals or slight distortion can give a site a gradient or an asymmetry that the structure's symmetry forbids. Where it makes a site's atoms differ, the largest is given. An NQR line leaves out the hyperfine field of that order, which would split it.", "The gradient at Ir depends on how its open d shell is filled, which spin–orbit coupling, left out here, can change. In our tests on four salts of Fe with nearly degenerate d orbitals, the splittings were mostly 1.6 to 3 times too large.", "The remaining notes are on the crystal's structure and ground state.", "Without a U, r²SCAN can turn an insulating oxide or halide with moments into a metal.", "The magnetic orders were compared without spin–orbit coupling, which is strong on Ir, and can change which is lowest.", "r²SCAN can give a metal moments that are too large, or that the real one lacks, and can choose the wrong order."], "caution": "Some of these results are doubtful; see the notes after them.", "values": {"sites": {"Bi": {"Vzz_1e21_V_per_m2": 18.2, "asymmetry": 0.0, "Vzz_axis": "at right angles to c", "isotope": "209Bi", "quadrupole_coupling_size_MHz": 185, "highest_NQR_line_MHz": 30.9}, "Pd": {"Vzz_1e21_V_per_m2": null}, "Ir": {"Vzz_1e21_V_per_m2": 22.5, "asymmetry": 0.83, "isotope": "191Ir", "quadrupole_coupling_size_MHz": 444, "highest_NQR_line_MHz": 246}, "O1": {"Vzz_1e21_V_per_m2": -13.7, "asymmetry": 0.19, "isotope": "17O", "quadrupole_coupling_size_MHz": 8.46, "highest_NQR_line_MHz": 2.52}, "O2": {"Vzz_1e21_V_per_m2": -15.4, "asymmetry": 0.31, "isotope": "17O", "quadrupole_coupling_size_MHz": 9.52, "highest_NQR_line_MHz": 2.81}, "O3": {"Vzz_1e21_V_per_m2": -11.6, "asymmetry": 0.31, "isotope": "17O", "quadrupole_coupling_size_MHz": 7.2, "highest_NQR_line_MHz": 2.12}}}, "structure": {"cell": {"a": 4.72, "c": 9.807}, "sites": [["Bi", "2a", 0, 0, 0], ["Pd", "2a", 0, 0, 0.3314], ["Ir", "2a", 0, 0, 0.6694], ["O", "4c", 0.1773, 0.1773, 0.5035], ["O", "4c", 0.1948, 0.1948, 0.8233], ["O", "4c", 0.2103, 0.2103, 0.1736]], "relaxed_in": "r²SCAN", "starting_structure": "a calculated one from the Alexandria database"}, "ground_state": {"method": "r²SCAN", "program": "dft", "energy_above_hull_meV_per_atom": 94, "magnetic_order": "ferromagnetic", "kind_of_order_is_decided_in_this_method": false}, "notes_on_the_results": {"notes": ["The gradients are for atoms at rest. Vzz is the tensor's principal value of largest size. A coupling is the size of eQVzz/h, for the isotope's tabulated quadrupole moment Q (Stone, IAEA, INDC(NDS)-0833, 2021, and for Bi arXiv:2503.19488). A site's number counts its element's sites in the structure's order.", "In 10²¹ V/m², Vzz comes out as +3.33 (asymmetry 0.99) at Pd. That isn't given as a value, since it's what is left of large parts that cancel, on which our codes have disagreed.", "Among the atoms of Bi, Vzz lies along 2 different directions.", "By Löwdin's projections in the DFT code, Bi's p orbital along the axis of Vzz holds 0.51 electrons, and the two across it 0.54 each on average. These counts move charge from anions to cations, so they compare only between sites with like neighbours, and to about 0.03 electron. In our tests an imbalance of under 0.2 electron followed the gradient poorly.", "The gradient at Ir is less sure than the known error says.", "At Ir, O1, O2 and O3, a coarser mesh of k-points may change the gradient by up to a quarter, or by 0.04 × 10²¹ V/m² where it is small.", "Where the asymmetry is near 1, Vzz's sign and axis say little.", "The remaining notes are on the crystal's structure and ground state.", "The magnetic order is undecided, since the lowest states are too close to rank with confidence."]}, "run_times": {"this_property": ["r²SCAN single point with electric field gradients (18 atoms, 968 k-points, spin-polarised): 2.5 min on 16 vCPUs (Intel Xeon).", "r²SCAN single point with electric field gradients on a coarser k-mesh as a check (18 atoms, 432 k-points, spin-polarised): 4.0 min on 4 vCPUs (Intel Xeon).", "r²SCAN single point (18 atoms, 512 k-points, spin-polarised): 95 s on 16 vCPUs (Intel Xeon).", "Together these used 80 vCPU-minutes."]}}